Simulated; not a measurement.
{"what": "Modifying a surface, as before an etch: OH replaced by Cl, on a rearranged form of amorphous Al₂O₃ with OH", "coverage": "1 exchange in the cell, which is 0.9 per nm²", "series": "The coverage changes, through 1, 2, 4 and 6 in the cell.", "method": "Plane-wave PAW DFT in our DFT code, with a smooth cutoff centred on 570 eV, a Γ-centred 2×2 mesh, a dipole correction, and Gaussian smearing of 0.02 eV, extrapolated to zero. Slabs and gases were relaxed in r²SCAN+rVV10. RPBE, rev-vdW-DF2 and HSE06 are single points on the r²SCAN+rVV10 structures and lattice, and of those only rev-vdW-DF2 has dispersion. The cell keeps the untreated lattice, so a modified layer can be strained. Energies have no zero-point, thermal or spin–orbit terms, and none is a barrier. Each slab's energy had a search for lower electronic states, spin-polarised ones included (a lighter one in HSE06). Each gas is the lowest of a few shapes, in each functional's own lowest spin, which needn't be the measured ground state.", "starting_surface": "Al₃₆H₁₄O₆₁, over 110.9 Å². The slab was cut from a glass that the learned potential PET-MAD-S 1.6 quenched from the melt, and that r²SCAN+rVV10 relaxed to zero stress. Its lower part is held, and carries three split water molecules. That potential placed the water, and annealed the slab, and r²SCAN+rVV10 then chose among several forms. This is one patch of 1.1 nm² of one glass, whose sites differ from each other and from other patches'. All that, and any count in its name, describes the surface as it was first made. A further search with nothing added, on learned potentials and then in DFT, found a rearranged form, which is the start here. Its energy against the first, in eV a cell, is -0.96 in r²SCAN+rVV10, -0.97 in RPBE and -1.06 in rev-vdW-DF2. Back bonds broken: 7 Al–O. New ones: 8 Al–O. It has 2 fewer OH and 1 more H₂O. Some H has gone into the slab, down to 3.5 Å under the first form's top cation. Atoms other than H, N, O, S and halogens that lie over 1.2 Å from the first places that they best match: 1 Al (up to 1.3 Å). A real surface needn't have this form.", "search": "Basin hopping with short anneals, on the learned potentials PET-MAD-XS and PET-MAD-S (1.6), which have no spin, tried 4,692 structures, with the added atoms on the surface, in its bonds and beneath it. The lowest from a search that began on the surface as it was first made was a start and a candidate too. The lowest structures with other added elements were also tried here, first on a learned potential. The structure shown was missed by this coverage's own search, and made from the lowest with another element in the added one's place. The surface's own atoms could move, but none was added or lost beyond the exchange, which fixes only the net composition. A structure didn't count if a molecule had come off (but for a hydride that hydrogen bonds hold), if two like added atoms had bonded, if one lay among the held atoms, or if it stood over 6 Å above the starting top. DFT calculated 16 of them and relaxed 9, with PET-MAD-S choosing the optimiser's steps. The lowest in this cell needn't be the real surface's form, nor one that it can reach.", "known_errors": "This surface's values haven't been checked against measurements. On elemental metals, r²SCAN+rVV10 overbound 14 measured adatoms by a mean 12% of their bonds (0.41 eV), and RPBE erred by 5%. Against nine measured enthalpies of reactions among main-group gases, the bare electronic energies were off by a mean 2% (0.16 eV) in r²SCAN+rVV10, 8% in RPBE, 5% in rev-vdW-DF2 and 2% in HSE06. Against four of tungsten's fluorides, which also lack spin–orbit coupling, r²SCAN+rVV10 overbound by a mean 7% (0.9 eV). Removal energies haven't been checked against measurements, and aren't etch rates. They can jump by several eV between coverages, with how well the hole heals. Of about 1,600 whose remaining atoms another calculation also reached, a fifth were over 10% lower with the rest in its lowest known form. RPBE's removal energies can be far below the others'. In one test each on Si, TiN and HfO₂, relaxing the slabs in RPBE at its own volume raised them by 1, 5 and 19% (up to 0.65 eV), which closed under a fifth of that difference. A second search, twice as hard and from another seed, ended over 0.05 eV a cell above or below the first in 3 of 78 plain overlayers, and in 33 of 76 rebuilt layers. Those 33 differed by a median 3% of the mean reaction energy (0.04 eV), and four by over 10%. On the same structures and one k-point, VASP differed from our DFT code by a mean 0.7% in both 173 reaction energies (0.01 eV) and 100 removal energies (0.03 eV). Lower structures can still have been missed. A rebuilt layer's shift of levels depends on the structure that its search ended in, which all the methods share. In 76 such layers a second search moved it by a mean 22% (0.24 eV) in r²SCAN+rVV10, and by up to 2 eV, with a change of sign. It moved 78 plain overlayers' shifts by a mean 4%, and seven of those by 0.05 to 0.5 eV.", "lowest_structure_in_r²SCAN+rVV10": "Back bonds broken in the cell, besides those of the atoms that were exchanged: 1. Added atoms that lie beneath a neighbour: 0. The starting surface had 1 H₂O more.", "reaction_energies_eV (negative is downhill)": [{"reaction": "OH(surface) + HCl(g) → Cl(surface) + H₂O(g)", "methods_on_its_sign": "they agree"}, {"reaction": "OH(surface) + 1/2 Cl₂(g) → Cl(surface) + 1/2 O₂(g) + 1/2 H₂(g)", "methods_on_its_sign": "they agree"}], "the_modified_layer": {"about": "All in r²SCAN+rVV10, as means over each group. For the surface's own atoms, two numbers are the values before and after the modification. Bonds are judged by distance. A back bond joins two of the starting surface's atoms, other than H and terminal groups, and counts as broken once it's 25% longer or another atom has gone into it. ICOHP (more negative for a stronger covalent bond, and not a bond energy) and the bond order ICOBI come from our DFT code's own, still provisional projection, and compare only between bonds of the same elements. Bader's charges are left out where their basins are in doubt. Löwdin's depend on the projection, and show only trends.", "added_atoms": [{"atoms": "1 Cl, bonded to 1 Al", "height_over_those_Å": 1.68, "Bader_charge_e": -0.84, "Löwdin_charge_e": -0.32, "Cl–Al": {"length_Å": 2.111, "ICOHP_eV": -7.47, "ICOBI": 0.88}}], "lowest_and_highest_added_atom_over_the_starting_top_Å": [0.15, 0.15], "mean_distance_to_the_nearest_like_added_atom_Å": {"Cl": 10.36}, "the_surface's_atoms": [{"atoms": "1 Al, bonded to 1 Cl of the added atoms", "rise_Å": 0.82, "Bader_charge_e": [2.57, 2.55], "change_of_Löwdin_charge_e": -0.11, "back_bonds_an_atom": {"before": 3.0, "kept": 2.0, "broken": 1.0}, "kept_back_bonds": {"to": "O", "length_Å": [1.834, 1.803], "ICOHP_eV": [-5.53, -5.49], "ICOBI": [0.527, 0.525]}}], "broken_back_bonds_in_the_cell": 1}, "levels_eV": {"about": "The edges are the highest filled and lowest empty levels on the mesh, from the vacuum over the top face. The whole slab's are often states of its untreated back, so the upper half's take only levels with a third or more of their weight above about the starting slab's middle, and can jump by 1 eV or more as a level crosses that share. They are a thin slab's, which may be surface states, and aren't the bulk's ionisation energy or electron affinity.", "edges": {"r²SCAN+rVV10": {"before": {"whole_slab": [-5.89, -1.68], "upper_half": [-5.89, -1.68]}, "after": {"whole_slab": [-6.54, -2.26], "upper_half": [-6.54, -2.25]}}, "HSE06": {"before": {"whole_slab": [-6.72, -1.47], "upper_half": [-6.72, -1.47]}, "after": {"whole_slab": [-7.38, -2.03], "upper_half": [-7.38, -2.03]}}}, "rise_of_the_vacuum_level_over_the_held_atoms'_potential": {"RPBE": 0.69, "rev-vdW-DF2": 0.67, "HSE06": 0.71}}, "other_structures": {"others_that_r²SCAN+rVV10_relaxed_to_within_0.01_to_0.2_eV_a_cell": 1, "some_with_other_sites_or_bonds (which needn't be the next lowest)": [{"r²SCAN+rVV10_energy_above_this_one_eV_a_cell": 0.05, "added_atoms": "1 Cl bonded to 1 Al. Broken bonds of the surface's own: 0."}, {"r²SCAN+rVV10_energy_above_this_one_eV_a_cell": 0.23, "added_atoms": "1 Cl bonded to 1 Al. Broken bonds of the surface's own: 6. New ones: 8."}]}, "structure": {"about": "Relaxed in r²SCAN+rVV10, in Cartesian Å, and without its 74 deepest atoms.", "cell": [[10.363, 0.0, 0.0], [-0.074, 10.699, 0.0], [0.0, 0.0, 31.0]], "added": ["Cl 5.81 10.55 13.83"], "others": ["H 10.31 2.23 13.89", "O 9.71 1.86 13.24", "H 9.19 10.58 13.00", "H 9.20 4.96 12.72", "O 8.48 4.44 12.34", "O 8.68 10.11 12.31", "H 8.64 7.72 12.29", "Al 7.15 0.09 12.16", "Al 8.82 2.70 12.04", "O 8.85 6.89 11.84", "O 7.29 1.84 11.78", "Al 7.60 5.64 11.15", "O 3.48 9.71 11.09", "O 6.22 4.46 11.06", "H 9.58 10.49 11.05", "O 0.89 8.21 11.03", "H 0.58 9.14 10.97", "O 3.40 6.70 10.85", "O 6.33 6.92 10.83", "O 6.30 9.94 10.76", "O 0.64 5.56 10.70", "O 3.61 4.23 10.68", "O 4.68 1.75 10.67", "Al 2.69 8.29 10.65", "Al 6.18 2.74 10.64", "O 9.65 2.78 10.50", "Al 4.69 10.69 10.42", "Al 4.96 5.66 10.41", "Al 9.90 7.08 10.29", "Al 2.33 5.33 10.28", "O 10.06 10.67 10.18", "Al 6.81 8.36 9.95", "Al 3.23 2.66 9.80", "O 8.57 8.47 9.71", "Al 10.20 4.31 9.69"]}, "run_times": ["r²SCAN+rVV10 relaxation of the starting surface in our DFT code, with other functionals' single points, 2 runs (111 atoms): 386 to 789 s each on 16 vCPUs (AMD EPYC, Intel Xeon).", "r²SCAN+rVV10 relaxations of a gas in our DFT code, with other functionals' single points, 5 runs (2 to 3 atoms): 29 to 800 s each on 8 vCPUs (AMD EPYC).", "r²SCAN+rVV10 relaxations with the treatment undone, in our DFT code (111 atoms): 409 s on 16 vCPUs (Intel Xeon).", "HSE06 single points in our DFT code, from r²SCAN+rVV10's states (111 atoms): 566 s on 32 vCPUs (Intel Xeon).", "basin hopping on the learned potentials PET-MAD-XS and PET-MAD-S (1.6), 2 runs (110 atoms): 1,336 to 1,607 s each on 16 vCPUs (AMD EPYC).", "r²SCAN+rVV10 relaxations of a coverage's candidates in our DFT code, with other functionals' single points, 2 runs (110 atoms): 665 to 1,493 s each on 16 vCPUs (AMD EPYC, Intel Xeon).", "relaxations with a learned potential, and not DFT (110 atoms): 2 s on one shared H100.", "a look for atoms to remove, on the learned potential PET-MAD-S (1.6): 2 s on 16 vCPUs (Intel Xeon).", "HSE06 single points in our DFT code, from r²SCAN+rVV10's states (110 atoms): 31 s on one H100."]}